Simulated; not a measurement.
{"formula": "Pb2O3", "space_group": "Pnma", "property": "spin–orbit splittings at the band edges", "method": {"name": "r²SCAN with spin–orbit coupling", "program": "dft", "known_error": "In our tests on 11 semiconductors with no atom heavier than tellurium, r²SCAN's split-off energies were typically 5% under the measured ones (in Carrier and Wei, arXiv:cond-mat/0403409), while its gaps are usually too narrow, and its spin splittings have had only one test against measurement (Sakano et al., arXiv:1205.3005)."}, "notes": ["The bands, and so the gap, were made self-consistent with spin–orbit coupling, with no atom moved.", "The crystal has an inversion, which with time reversal keeps every level twofold, so no band's spins are split.", "Coordinates of k are in the reciprocal axes of the conventional cell."], "caution": "The crystal's structure or ground state is in some doubt; see the notes after the results.", "structure": {"cell": {"a": 6.019, "b": 8.48, "c": 5.877}, "sites": [["Pb", "4a", 0, 0, 0], ["Pb", "4c", 0.0369, 0.25, 0.4972], ["O", "4c", 0.4715, 0.25, 0.5945], ["O", "8d", 0.1974, 0.5427, 0.6909]], "relaxed_in": "r²SCAN", "starting_structure": "a calculated one from the Open Quantum Materials Database"}, "values": {"r²SCAN_gap_without_the_coupling_eV": 0.67, "r²SCAN_gap_with_the_coupling_eV": 0.66, "valence_top_at": "near k = (0.48, 0, 0.25)", "conduction_bottom_at": "Γ", "valence_spin_splitting_meV": 0, "valence_spin_splitting_coefficient_α_eV_Å": 0, "conduction_spin_splitting_meV": 0, "conduction_spin_splitting_coefficient_α_eV_Å": 0}, "ground_state": {"method": "r²SCAN", "program": "dft", "energy_above_hull_meV_per_atom": 59, "magnetic_order": "none"}, "notes_on_the_results": {"notes": ["Without the coupling, neither edge is a threefold level that lies clear of the other bands, so no split-off energy is given.", "The remaining notes are on the crystal's structure and ground state.", "Another structure of this formula, one from the Materials Project in space group P2_1/c, lies 50 meV per atom below the crystal.", "At its size, the gap in r²SCAN is typically 20 to 40% too narrow, by our tests, and can be under half the real one."]}, "run_times": {"this_property": ["r²SCAN+SOC single point with band energies (20 atoms, 72 k-points, with a search for the band edges over many further k-points): 27 s on 16 vCPUs (AMD EPYC)."]}}